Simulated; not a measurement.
{"formula": "V6O7F5", "space_group": "P1", "property": "relaxed structure and formation energy", "method": {"name": "r²SCAN+U (U = 1 eV on V)", "program": "dft", "known_error": "On oxides and halides with a U in our tests, it missed measured formation enthalpies by 0.03 eV per atom and volumes by 1% on average. Its competing phases and elements may have used one too. Put on one zero, their energies agreed within 0.13 meV per atom in nine of ten, but about one magnetic run in fifty ended in another state."}, "notes": ["A learned potential took the relaxation's first steps, and DFT finished it. No distortion of lower symmetry was looked for, except any that an order of spins or orbitals brings, so the crystal may be unstable against one.", "The hull is built from a list of measured and predicted phases of these elements, in the same method. Most of those were relaxed by a learned potential and then loosely by DFT, which in a few left the potential's cell as it was.", "The energies of the metals with a U, and of O₂, F₂ and Cl₂, each have a shift that is fitted to measured formation enthalpies.", "In our tests on fluorides of Cr and Co, the method favoured the metal's higher valence by about 0.2 eV per metal atom, which bears on the energy above the hull.", "A label such as V1 counts that element's sites, in the structure's order.", "The formation energy is relative to V's fitted energy, O₂'s fitted energy and F₂'s fitted energy.", "In our tests on oxides, the gap in r²SCAN with a U missed measured ones by 0.5 eV on average, and was about as often too wide as too narrow.", "r²SCAN+U can choose the wrong magnetic order, or give one to a crystal that really has none."], "caution": "Some of these results are doubtful; see the notes after them.", "structure": {"cell": {"a": 4.582, "b": 5.531, "c": 7.644, "alpha": 87.08, "beta": 89.19, "gamma": 89.37}, "sites": [["V", "1a", 0, 0, 0], ["V", "1a", -0.001, 0.6703, 0.3307], ["V", "1a", 0.4433, 0.1926, 0.3404], ["V", "1a", 0.4779, 0.5122, 0.9918], ["V", "1a", 0.4871, 0.8647, 0.6866], ["V", "1a", 0.9447, 0.3292, 0.6533], ["O", "1a", 0.1658, 0.973, 0.2375], ["O", "1a", 0.261, 0.1522, 0.5789], ["O", "1a", 0.2864, 0.8094, 0.9004], ["O", "1a", 0.2848, 0.4752, 0.2252], ["O", "1a", 0.6903, 0.5422, 0.7732], ["O", "1a", 0.7754, 0.3831, 0.4357], ["O", "1a", 0.7813, 0.0541, 0.7739], ["F", "1a", 0.1761, 0.311, 0.9002], ["F", "1a", 0.1859, 0.6456, 0.5685], ["F", "1a", 0.6755, 0.204, 0.1012], ["F", "1a", 0.6684, 0.8812, 0.4384], ["F", "1a", 0.7791, 0.7062, 0.1015]], "relaxed_in": "r²SCAN+U (U = 1 eV on V)", "before_relaxation": {"source": "a calculated one from the Materials Project", "space_group": "P1", "cell": {"a": 4.681, "b": 5.616, "c": 7.803, "alpha": 86.39, "beta": 89.46, "gamma": 88.94}, "sites": [["V", "1a", 0, 0, 0], ["V", "1a", 0.0021, 0.6615, 0.328], ["V", "1a", 0.4479, 0.1822, 0.3377], ["V", "1a", 0.4733, 0.5159, 0.9879], ["V", "1a", 0.4906, 0.8499, 0.6819], ["V", "1a", 0.9435, 0.3165, 0.6516], ["O", "1a", 0.169, 0.9672, 0.2355], ["O", "1a", 0.2624, 0.1382, 0.5761], ["O", "1a", 0.2836, 0.8034, 0.9039], ["O", "1a", 0.2865, 0.4682, 0.2215], ["O", "1a", 0.6879, 0.5331, 0.7637], ["O", "1a", 0.7808, 0.3701, 0.4323], ["O", "1a", 0.7818, 0.0449, 0.772], ["F", "1a", 0.1707, 0.3079, 0.8928], ["F", "1a", 0.1855, 0.6334, 0.5676], ["F", "1a", 0.6727, 0.2062, 0.0953], ["F", "1a", 0.676, 0.8702, 0.4366], ["F", "1a", 0.7822, 0.7065, 0.0996]]}}, "values": {"formation_energy_eV_per_atom": -2.759, "energy_above_hull_meV_per_atom": 29, "band_gap_eV": 0.53, "gap_is_direct": false, "least_direct_gap_eV": 0.68, "density_g_per_cm3": 4.4, "volume_Å3_per_atom": 10.75, "magnetic_order": "ferromagnetic", "kind_of_order_is_decided_in_this_method": true, "net_moment_μB_per_formula_unit": 11.0, "dimensions_of_bonding": 3, "is_polar": true, "nearest_neighbours_Å": {"V–O": 1.84, "V–F": 1.94}, "neighbours": {"V1, V2 and V4": "3 O at 1.85 to 2.02 Å and 3 F at 1.94 to 2.09 Å [VO₃F₃ octahedron, angles 77 to 102°]", "V3 and V5": "4 O at 1.87 to 2.09 Å and 2 F at 2.06 to 2.11 Å [VO₄F₂ octahedron, uneven bonds, angles 78 to 109°]", "V6": "4 O at 1.84 to 1.91 Å and 2 F at 2.15 and 2.18 Å [VO₄F₂ octahedron, uneven bonds, angles 77 to 111°]", "O1, O2, O5 and O6": "3 V at 1.84 to 2.09 Å", "O3": "3 V (1 at 1.85, 1 at 1.88 and 1 at 1.96 Å)", "O4 and O7": "3 V at 1.87 to 2.02 Å", "F1 and F3": "3 V at 1.94 to 2.18 Å", "F2 and F4": "3 V at 2.02 to 2.15 Å", "F5": "3 V (1 at 1.98, 1 at 2.03 and 1 at 2.04 Å)"}, "shortest_distances_of_other_pairs_Å": {"V–V": 2.96}, "lowest_mixture_of_other_formulas": [{"formula": "VOF", "space_group": "Pmn2_1", "share_of_atoms": 0.667, "formation_energy_eV_per_atom": -2.847, "structure_is_from": "our own calculations"}, {"formula": "V2O3F", "space_group": "Imma", "share_of_atoms": 0.333, "formation_energy_eV_per_atom": -2.67, "structure_is_from": "the Materials Project"}], "energy_above_that_mixture_meV_per_atom": 29}, "notes_on_the_results": {"notes": ["Through their 3 O and 3 F, V1, V2 and V4 each share edges with 2 V, and corners with 8 V (V–O/F–V 122 to 134°). Through their 4 O and 2 F, V3, V5 and V6 each share edges with 2 V, and corners with 8 V (V–O/F–V 122 to 134°).", "Another structure of this formula, one from the Materials Project in space group Pm, lies 3 meV per atom below the crystal, which counts as a tie, and has nearly the same volume.", "Occupations of the d shells' natural orbitals, out of 1 for each spin, with U = 1 eV on V: V1, majority 0.98, 0.97, 0.30, 0.22, 0.17 and minority 0.22, 0.15, 0.11, 0.07, 0.05; V2, majority 0.98, 0.97, 0.30, 0.20, 0.17 and minority 0.22, 0.15, 0.11, 0.06 × 2; V3, majority 0.98, 0.92, 0.30, 0.21, 0.17 and minority 0.21, 0.17, 0.10, 0.08, 0.06; V4, majority 0.97 × 2, 0.27, 0.20, 0.19 and minority 0.22, 0.16, 0.10, 0.07, 0.06. Other sites are left out.", "The electrons with a U may settle in several states, and this is the lowest that a search found in this cell.", "The band gap is indirect, from a point near k = (−0.06, 0.45, 0.23) to the zone-boundary point k = (0.5, 0.5, 0.5). Both edges of the gap belong to the majority spin. The least direct gap within one spin lies at a point near k = (−0.11, 0.36, 0.38). Here k is in the reciprocal axes of the conventional cell."]}, "run_times": {"relaxation_and_ground_state": ["The learned potential PET-OMat, first guess at the structure, which DFT may not use (18 atoms): 8 s on 4 vCPUs (AMD EPYC).", "r²SCAN+U single point, 55 runs: from 17 s (18 atoms, 96 k-points, spin-polarised, light settings) to 2.4 min (18 atoms, 192 k-points, spin-polarised) on 16 vCPUs, summing to 30 min.", "r²SCAN+U single point, 2 runs (18 atoms, 24 k-points, spin-polarised, light settings): 15 to 19 s each on 4 vCPUs (AMD EPYC).", "r²SCAN+U search for the lowest filling of the orbitals, 2 runs (18 atoms, spin-polarised, light settings): 36 s (18 k-points) and 2.5 min (12 k-points) on 4 vCPUs (AMD EPYC).", "r²SCAN+U relaxation, 5 runs (spin-polarised): from 54 s (18 atoms, 96 k-points, 7 steps) to 1.8 min (36 atoms, 48 k-points, 8 steps) on 16 vCPUs (AMD EPYC), summing to 6.2 min.", "r²SCAN+U single point with band energies, 3 runs (18 atoms, 192 k-points, spin-polarised): from 43 s (bands at 45 k-points) to 1.7 min (bands at 330 k-points) on 16 vCPUs (AMD EPYC), summing to 3.4 min.", "Together these used 11 vCPU-hours."]}}